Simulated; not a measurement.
{"formula": "Sr2MnPdO6", "space_group": "R-3m", "property": "magnetic ordering temperature, exchange couplings and magnons", "method": {"name": "r²SCAN+U (U = 1.7 eV on Mn) fit to collinear orders' energies, with a classical Monte Carlo", "program": "The DFT code and UppASD 6.0.2", "known_error": "On oxides and fluorides with a U it was mostly too low, and came within a quarter of the measured ordering temperature for 7 of 9 in our first test but only 1 of 11 in a second, where it gave 0.1 to 2 times the measured one, and it was far too high for a ferromagnetic iodide."}, "notes": ["These values belong to the calculated collinear order, which may well not be the real one, and another order would have others.", "The couplings are from the energies of collinear orders, with the relaxed crystal held. 11 runs were made, in cells of up to 40 atoms. The k-meshes have 36 to 81 points.", "The Curie–Weiss temperature is much rougher than an ordering temperature, and can have the wrong sign where couplings compete.", "A coupling's neighbours are the number of such pairs that an atom of its first site has, on average.", "With the same couplings, quantum spins S would have mean-field and Curie–Weiss temperatures (S + 1)/S times as large as these classical ones.", "With a U the couplings and magnons may still be too strong. Classical spins order too low, which can hide that in the temperature.", "An element's sites are numbered as they come in the structure.", "The remaining notes are on the crystal's structure and ground state.", "In our tests on oxides, the gap in r²SCAN with a U missed measured ones by 0.5 eV on average, and was about as often too wide as too narrow.", "r²SCAN+U can choose the wrong magnetic order, or give one to a crystal that really has none."], "caution": "Some of these results are doubtful; see the notes after them.", "values": {"neel_temperature_K": null, "mean_field_temperature_K": null, "curie_weiss_temperature_K": -20, "model_keeps_the_order": null, "magnon_bandwidth_meV": null, "mean_spins_with_what_they_induce_μB": {"Mn1": 3.0, "Mn2": 3.0}, "chief_couplings": [{"pair": "Mn1–Mn1", "distance_Å": 5.52, "neighbours": 6, "spins": "67% opposed", "J_meV": -0.31}, {"pair": "Mn2–Mn2", "distance_Å": 5.52, "neighbours": 6, "spins": "67% opposed", "J_meV": -0.4}, {"pair": "Mn1–Mn2", "distance_Å": 5.68, "neighbours": 6, "spins": "67% opposed", "J_meV": -0.51}]}, "structure": {"cell": {"a": 5.517, "c": 28.199}, "sites": [["Sr", "6c", 0, 0, 0.1193], ["Sr", "6c", 0, 0, 0.2922], ["Mn", "3a", 0, 0, 0], ["Mn", "3b", 0, 0, 0.5], ["Pd", "6c", 0, 0, 0.411], ["O", "18h", 0.1588, 0.8412, 0.0395], ["O", "18h", 0.1554, 0.8446, 0.4576]], "relaxed_in": "r²SCAN+U (U = 1.7 eV on Mn)", "starting_structure": "a calculated one from the Alexandria database"}, "ground_state": {"method": "r²SCAN+U", "program": "dft", "energy_above_hull_meV_per_atom": 58, "magnetic_order": "antiferromagnetic"}, "notes_on_the_results": {"notes": ["They are fitted to E = −Σ J e·e over pairs of unit vectors, so a positive J favours parallel spins. There are 4 couplings, out to 7.9 Å, which take in those of longer bonds. Of the couplings, 1 is too small to tell from none, and taken as none. The fit misses the energies by 0.04 meV per spin, where those energies span 3.5 meV per spin. So large a misfit could hide weak couplings that matter, so the results are rough.", "All of one atom's couplings add up to: Mn1 +1.64, Mn2 +1.82 meV. In such a sum each counts as positive where it favours this order. In the model, parallel spins lie 3.5 meV per spin above this order, with the structure held.", "Cooled in UppASD, the model ends in a spiral or canted state, 0.03 meV per spin below this order. That gain is 3.6% of the cooled state's energy. In that state the Mn1–Mn2 pairs at 5.68 Å that are parallel in this order have a mean cosine of −1.00, and the Mn1–Mn2 pairs at 5.68 Å that are opposed in this order have a mean cosine of −0.22. The gain is under twice what the fit misses its own energies by, so it doesn't show which state is really lower.", "In a classical Monte Carlo (UppASD) the cooled state orders at 2.1 K, against 6.9 K in mean field. Since that state isn't the collinear order that was calculated, neither of its temperatures is given as a value. In two directions or three the order has next to no stiffness against a slow twist, since its couplings are weak there, or cancel. The Monte Carlo's figure then rests on what little holds the order together, and on the shape of the sample that was simulated, so it isn't given as a value. Whether and where the real crystal orders would also depend on quantum fluctuations and on the anisotropy, which is left out."]}, "run_times": {"this_property": ["r²SCAN+U single point, 9 runs (40 atoms, spin-polarised): from 12 s (49 k-points) to 36 s (36 k-points) on 16 vCPUs (AMD EPYC), summing to 3.5 min.", "r²SCAN+U single point, 2 runs (20 atoms, 81 k-points, spin-polarised): 17 s each on 4 vCPUs (AMD EPYC).", "UppASD, classical Heisenberg Monte Carlo temperature scan with the model's ground state (4 spins and 24 couplings per cell, supercells of some thousands of spins): 55 s on 16 vCPUs (AMD EPYC).", "Together these used 72 vCPU-minutes."]}}